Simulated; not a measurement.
{"material": "P4/mmm TiAl(110) on Pnma Ir₂Si(100)", "family": "joints between two conductors", "design": {"substrate": "Ir2Si", "film": "TiAl", "fit": 1}, "method": "One abrupt interface between two stoichiometric slabs in vacuum, at 0 K, with the film strained to the substrate. Indices are on the axes of each space group's standard setting. Each crystal was relaxed beforehand in r²SCAN+rVV10 in VASP. The learned potential PET-MAD ranked its faces and endings, and with D3 chose the arrangement, and but for magnetic metals and some other magnets set the film's thinning and inner displacements and each slab's far face, which DFT holds as they are. r²SCAN+rVV10 in our DFT code (PAW, 480 eV, dipole correction) relaxed up to 6 Å on each side of the interface, and the same atoms of each slab alone, for up to three pairs of endings. The values are those of the pair with the highest work of separation less the cost of its two cuts, which is the potential's less what the bare slabs gain in DFT.", "check_against_measurements": {"summary": "The works were compared with published values for 30 pairs. The 6 pairs of solid elements, whose values rest on estimated surface energies, were 0.27 J/m² off (root mean square), but the 24 of a metal on a carbide, nitride or boride, mostly measured as liquid drops and then raised by 28% (the median by which the solid metals' calculated surface energies exceed their liquids' measured surface tensions), were 1.3 J/m² too high on average, and their differences hardly beat predicting none (1.15 against 1.26 J/m²). The work functions of 41 faces, nearly all of elements, were 0.31 eV off, and 0.11 eV too low on average. Works between other compounds, and the distance, are unchecked. About a fifth of the library was added after this comparison: most of its magnets, ordered alloys and semimetals, every crystal of over 24 atoms, and those with Pr, Nd or a noble gas.", "properties": {"work of separation": {"bar": "missed, with an error in a change of 1.18 J/m², against a bar of 0.45 and 1.44 for predicting no change", "least_change_taken_as_resolved": "1.45 J/m²"}, "contact potential": {"bar": "missed, with an error in a change of 0.41 eV, against a bar of 0.30 and 0.82 for predicting no change", "least_change_taken_as_resolved": "0.45 eV"}}}, "warnings": ["Nothing tests how far the two crystals would react in time, or whether this interface could be grown. Other faces, endings or oxygen contents can give very different values."], "substrate": {"formula": "Ir2Si", "space_group": "Pnma", "lattice_lengths_A": [5.265, 3.976, 7.646], "face": "(100)", "cells_in_the_ending": 1, "outer_planes_before_relaxing": "Ir₂, IrSi at 1.1 Å, IrSi at 1.8 Å, Ir₂ at 2.8 Å", "on_the_relaxed_bare_face": "each element's outermost atom lies at a depth of 0.0 Å for Ir and 0.5 Å for Si", "bare_work_function_eV": 4.57}, "film": {"formula": "TiAl", "space_group": "P4/mmm", "lattice_lengths_A": [2.806, 2.806, 4.061], "face": "(110)", "cells_in_the_ending": 1, "outer_planes_before_relaxing": "TiAl, TiAl at 2.0 Å", "on_the_relaxed_bare_face": "each element's outermost atom lies at a depth of 0.0 Å for Al and 0.0 Å for Ti", "note": "The lattice lengths are the unstrained crystal's, and the bare levels the strained film's.", "bare_work_function_eV": 4.21}, "fit": "2 cells of TiAl(110) on 1 of Ir₂Si(100), with [001] along [010], in 30.4 Å² and 54 atoms; the film is strained by −2.1% and −3.7% in the plane and +3.1% along its normal", "values": {"work_of_separation_J_per_m2": 5.79, "shortest_distance_across_A": 2.35, "contact_potential_eV": -0.36}, "standard_errors": {}, "definitions": {"work_of_separation_J_per_m2": "The energy to part the interface into two relaxed slabs, with the film still strained.", "shortest_distance_across_A": "The shortest distance between an atom of the substrate and one of the film.", "contact_potential_eV": "The film's work function less the substrate's, on the bare faces that join."}, "search": ["the learned potential PET-MAD, with D3's dispersion, relaxed 30 placings of 3 pairs of endings, and has a work of separation of 6.04 J/m² for this one", "Ir₂Si ends, before relaxing and in one cell of its face, in Ir₂, IrSi at 1.1 Å, IrSi at 1.8 Å, Ir₂ at 2.8 Å", "TiAl ends, before relaxing and in one cell of its face, in TiAl, TiAl at 2.0 Å", "TiAl's (110) is (100) on the fcc-like axes that are often used for it"], "other_endings": ["in the same DFT with Ir₂Si ending in Ir, IrSi at 0.8 Å, IrSi at 1.5 Å, Ir₂ at 2.5 Å (the cut goes through a plane of Ir₂, and leaves it partly filled, with Ir), which ranks 1.11 J/m² behind: contact potential −0.62 eV and work of separation 4.82 J/m², with a bare work function of 4.83 eV for Ir₂Si and Al–Ir nearest across (its joined cell's furthest atom, of Ti, moved 0.84 Å)", "in the same DFT with Ir₂Si ending in Ir, IrSi at 1.1 Å, IrSi at 1.8 Å, Ir₂ at 2.8 Å (the cut goes through a plane of Ir₂, and leaves it partly filled, with Ir), which ranks 1.15 J/m² behind: contact potential −0.63 eV and work of separation 4.79 J/m², with a bare work function of 4.84 eV for Ir₂Si and Al–Ir nearest across (its joined cell's furthest atom, of Ti, moved 1.52 Å; less sure, for a rearranged joined cell and the start of a reaction or of mixing)"], "bonding": "shortest distance across 2.35 Å (Al–Ir, the film's atom first); contacts within 1.17 times their covalent radii and 0.7 Å of both atoms' shortest: Al–Ir 13.2 per nm² at 2.35–2.82 Å, Ti–Ir 29.6 per nm² at 2.45–3.00 Å, Ti–Si 9.9 per nm² at 2.69–3.07 Å", "structure": {"cell_A": [[3.976, 0.0, 0.0], [0.0, 7.646, 0.0], [0.0, 0.0, 38.4]], "symbols": "Ir Si Si Ir Ir Ir Ir Si Si Ir Ir Ir Ir Si Si Ir Ir Ir Ir Si Si Ir Ir Ir Ir Si Si Ir Ir Ir Ti Al Ti Al Ti Al Ti Al Ti Al Ti Al Ti Al Ti Al Ti Al Ti Al Ti Al Ti Al", "substrate_atoms": 30, "positions_from_the_learned_potential_A": [[1.0, 0.57, 7.27], [1.0, 2.97, 7.33], [2.98, 6.79, 7.64], [2.99, 4.25, 7.96], [2.99, 1.67, 8.74], [1.0, 5.96, 8.86], [1.0, 3.3, 9.76], [0.99, 0.67, 9.74], [2.98, 4.64, 10.32], [2.98, 7.1, 10.52], [2.98, 2.28, 11.34], [0.99, 5.41, 11.55], [0.99, 0.56, 12.25], [0.99, 3.05, 12.48], [2.98, 6.87, 12.95], [2.98, 4.39, 13.19], [2.98, 1.53, 13.91], [0.99, 6.11, 14.16], [0.99, 3.27, 14.87], [0.99, 0.76, 15.08], [2.98, 4.59, 15.63], [2.98, 7.1, 15.85], [2.98, 2.26, 16.5], [0.99, 5.37, 16.77], [0.99, 0.51, 17.52], [0.99, 2.98, 17.77], [2.98, 6.96, 18.36], [2.98, 4.27, 18.43], [2.97, 1.66, 19.11], [0.99, 5.92, 19.41], [0.99, 5.81, 31.13], [2.98, 0.08, 31.12], [0.99, 3.9, 29.1], [2.98, 5.82, 29.12], [0.99, 5.82, 27.06], [2.98, 3.9, 27.07], [0.99, 3.95, 25.05], [2.98, 5.81, 24.99], [0.99, 5.83, 22.83], [2.98, 3.98, 23.0], [0.99, 3.55, 20.39], [2.98, 5.69, 20.86], [0.99, 1.99, 31.13], [2.98, 3.9, 31.12], [0.99, 0.08, 29.1], [2.98, 1.99, 29.12], [0.99, 1.99, 27.06], [2.98, 0.08, 27.07], [0.99, 0.04, 25.06], [2.98, 1.99, 25.05], [0.99, 1.98, 23.12], [2.98, 0.02, 23.01], [0.99, 0.54, 20.33], [2.98, 2.02, 21.42]], "relaxed_positions_A": [[1.0, 0.57, 7.27], [1.0, 2.97, 7.33], [2.98, 6.79, 7.64], [2.99, 4.25, 7.96], [2.99, 1.67, 8.74], [1.0, 5.96, 8.86], [1.0, 3.3, 9.76], [0.99, 0.67, 9.74], [2.98, 4.64, 10.32], [2.98, 7.1, 10.52], [2.98, 2.28, 11.34], [0.99, 5.41, 11.55], [0.99, 0.56, 12.25], [0.99, 3.05, 12.48], [2.98, 6.87, 12.95], [2.98, 4.39, 13.19], [2.98, 1.53, 13.91], [0.99, 6.12, 14.18], [0.99, 3.27, 14.87], [0.99, 0.78, 15.1], [2.98, 4.61, 15.6], [2.98, 7.09, 15.87], [2.98, 2.29, 16.52], [0.99, 5.38, 16.8], [0.99, 0.53, 17.51], [0.99, 3.01, 17.76], [2.98, 6.97, 18.37], [2.98, 4.28, 18.46], [2.98, 1.66, 19.15], [0.99, 5.92, 19.46], [0.99, 5.82, 31.2], [2.98, 0.09, 31.2], [0.99, 3.91, 29.17], [2.98, 5.83, 29.2], [0.99, 5.83, 27.14], [2.98, 3.92, 27.14], [0.99, 3.97, 25.11], [2.98, 5.83, 25.04], [0.99, 5.84, 22.85], [2.98, 3.98, 23.07], [0.99, 3.53, 20.4], [2.98, 5.71, 20.89], [0.99, 2.0, 31.2], [2.98, 3.91, 31.2], [0.99, 0.09, 29.17], [2.98, 2.0, 29.2], [0.99, 2.0, 27.14], [2.98, 0.09, 27.14], [0.99, 0.04, 25.12], [2.98, 2.0, 25.12], [0.99, 2.0, 23.18], [2.98, 0.03, 23.07], [0.99, 0.56, 20.36], [2.98, 2.02, 21.46]], "largest_force_eV_per_A": 0.028}, "run_times": ["structure search with the learned potential PET-MAD and D3 (54 atoms): 165 s on 16 vCPUs (AMD EPYC).", "r²SCAN+rVV10 relaxation of a slab in our DFT code, 7 runs (24 to 54 atoms): 26 to 119 s each on 16 vCPUs (AMD EPYC).", "r²SCAN+rVV10 single point of a slab in our DFT code, 7 runs (24 to 54 atoms): 16 to 95 s each on 16 vCPUs (AMD EPYC, Intel Xeon)."]}